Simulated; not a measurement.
{"formula": "IrSeBr", "space_group": "P3m1", "property": "spin–orbit splittings at the band edges", "method": {"name": "r²SCAN with spin–orbit coupling", "program": "dft", "known_error": "In our tests on 11 semiconductors with no atom heavier than tellurium, r²SCAN's split-off energies were typically 5% under the measured ones (in Carrier and Wei, arXiv:cond-mat/0403409), while its gaps are usually too narrow, and its spin splittings have had only one test against measurement (Sakano et al., arXiv:1205.3005)."}, "notes": ["The bands, and so the gap, were made self-consistent with spin–orbit coupling, with no atom moved.", "Coordinates of k are in the reciprocal axes of the conventional cell.", "The remaining notes are on the crystal's structure and ground state.", "In our tests on compounds of Rh, Ir, Pd, Pt or Au with oxygen or a halogen, the gap in r²SCAN+rVV10 was typically 30 to 50% narrower than HSE06's, which may itself be too wide.", "With spin–orbit coupling a gap in r²SCAN+rVV10 is usually too narrow, so it needn't be nearer the real one than the gap without."], "values": {"r²SCAN_gap_without_the_coupling_eV": 1.41, "r²SCAN_gap_with_the_coupling_eV": 1.09, "valence_top_at": "near k = (0, 0.21, 0.33)", "conduction_bottom_at": "K", "valence_spin_splitting_meV": 270, "conduction_spin_splitting_meV": 220}, "structure": {"cell": {"a": 3.626, "c": 5.955}, "sites": [["Ir", "1a", 0, 0, 0], ["Se", "1b", "1/3", "2/3", 0.2079], ["Br", "1c", "2/3", "1/3", 0.7334]], "relaxed_in": "r²SCAN+rVV10", "starting_structure": "a calculated one from the Alexandria database"}, "ground_state": {"method": "r²SCAN+rVV10", "program": "dft", "energy_above_hull_meV_per_atom": 54, "magnetic_order": "none"}, "notes_on_the_results": {"notes": ["Without the coupling, neither edge is a threefold level that lies clear of the other bands, so no split-off energy is given.", "Spins at the valence edge: the band's two branches lie 273 meV apart. The edge is a valley away from the k-points at which time reversal makes them meet, so it has no linear coefficient. Of such points the band comes nearest to the edge at Γ, 371 meV lower, near which its branches part by 2αk, with α of 0.47 eV Å across [0 0 1] and next to nothing along it.", "Spins at the conduction edge: the band's two branches lie 223 meV apart, with their spins along [0 0 1]. The edge is a valley away from the k-points at which time reversal makes them meet, so it has no linear coefficient.", "The remaining notes are on the crystal's structure and ground state.", "The crystal's relaxation began in space group Cm with 3 atoms in the primitive cell, and ended within 0.03 Å of the higher symmetry of space group P3m1."]}, "run_times": {"this_property": ["r²SCAN single point, 2 runs (3 atoms): 6 s (196 k-points) and 10 s (700 k-points) on 4 vCPUs (Intel Xeon).", "r²SCAN single point with band energies, 3 runs (3 atoms, 196 k-points): from 6 s (bands at 35 k-points) to 10 s (bands at 119 k-points) on 4 vCPUs (Intel Xeon), summing to 22 s.", "r²SCAN+SOC single point with band energies (3 atoms, 196 k-points, with a search for the band edges over many further k-points): 18 s on 4 vCPUs (Intel Xeon).", "Together these used 3.7 vCPU-minutes."]}}